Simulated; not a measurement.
{"series": "Ions by the loss of I from WOₙI2, in the gas", "what_changes": "the number of O ligands, n", "about": "These values are gathered from the members' own records, and the series may have further members that aren't given here. A pair of members is compared in the methods that have both. The methods disagree on it if two put it in opposite orders, each by more than any stated margin, and it's otherwise too close to tell if one is within that margin. Signs are counted likewise. A percentage is null where the mean size is within the margin. Agreement between methods doesn't show that they're right.", "quantities": [{"quantity": "the threshold at 0 K of dissociative attachment, with the electron on what is lost, in eV", "methods_and_checks": ["A threshold is the least energy that an electron has to bring for the parts at rest, with no barrier or resonance calculated, and a negative one means that the step gives out energy. Single points in PySCF, in a triple-zeta basis with diffuse functions (quadruple zeta for CCSD(T)), on ωB97X-D3(BJ) structures, with a shared spin–orbit shift and, unless the value is vertical, zero-point energy. A member may never have been made. Each ion has the lowest form that any start reached. Other isomers weren't searched for, and may lie lower. Thresholds of attachment aren't checked against measurements."], "members": [{"member": "e⁻ + WI2 → WI + I⁻", "ωB97M-V": 0.19, "PBE0-D3(BJ)": 0.22, "r²SCAN-D4": 0.21, "B2GP-PLYP-D3(BJ)": 0.43, "CCSD(T)": 0.2}, {"member": "e⁻ + WOI2 → WOI + I⁻", "ωB97M-V": 0.35, "PBE0-D3(BJ)": 0.42, "r²SCAN-D4": 0.41, "B2GP-PLYP-D3(BJ)": 0.64, "CCSD(T)": 0.35}, {"member": "e⁻ + WO2I2 → WO2I + I⁻", "ωB97M-V": 0.13, "PBE0-D3(BJ)": 0.32, "r²SCAN-D4": 0.33, "B2GP-PLYP-D3(BJ)": 0.61, "CCSD(T)": 0.25}], "agreement": {"margin": 0.05, "all methods": {"on_each_member's_sign": {"agree": 3, "disagree": 0}, "on_each_pair's_order": {"agree": 1, "disagree": 1, "too_close_to_tell": 1}}, "PBE0-D3(BJ) against ωB97M-V": {"on_each_member's_sign": {"agree": 3, "disagree": 0}, "on_each_pair's_order": {"agree": 2, "disagree": 1}, "mean_difference": 0.0967, "mean_absolute_difference_as_percent_of_the_mean_size": 43.3, "mean_absolute_difference_in_changes_between_members_as_percent_of_their_mean_size": 72.7}, "r²SCAN-D4 against ωB97M-V": {"on_each_member's_sign": {"agree": 3, "disagree": 0}, "on_each_pair's_order": {"agree": 2, "disagree": 1}, "mean_difference": 0.0933, "mean_absolute_difference_as_percent_of_the_mean_size": 41.8, "mean_absolute_difference_in_changes_between_members_as_percent_of_their_mean_size": 81.8}, "B2GP-PLYP-D3(BJ) against ωB97M-V": {"on_each_member's_sign": {"agree": 3, "disagree": 0}, "on_each_pair's_order": {"agree": 1, "disagree": 1, "too_close_to_tell": 1}, "mean_difference": 0.337, "mean_absolute_difference_as_percent_of_the_mean_size": 150.7, "mean_absolute_difference_in_changes_between_members_as_percent_of_their_mean_size": 109.1}, "CCSD(T) against ωB97M-V": {"on_each_member's_sign": {"agree": 3, "disagree": 0}, "on_each_pair's_order": {"agree": 2, "disagree": 0, "too_close_to_tell": 1}, "mean_difference": 0.0433, "mean_absolute_difference_as_percent_of_the_mean_size": 19.4, "mean_absolute_difference_in_changes_between_members_as_percent_of_their_mean_size": 54.5}}}, {"quantity": "the threshold at 0 K of dissociative ionisation, in eV", "methods_and_checks": ["A threshold is the least energy that an electron has to bring for the parts at rest, with no barrier or resonance calculated, and a negative one means that the step gives out energy. Single points in PySCF, in a triple-zeta basis with diffuse functions (quadruple zeta for CCSD(T)), on ωB97X-D3(BJ) structures, with a shared spin–orbit shift and, unless the value is vertical, zero-point energy. A member may never have been made. Each ion has the lowest form that any start reached. Other isomers weren't searched for, and may lie lower. The check that follows covers only the members that are marked as within it. On 16 measured thresholds of dissociative ionisation (of halomethanes, three hydrides and three carbonyls), ωB97M-V is off by a mean of 0.25 eV (2.1%), which passes the limit of 3% that was set beforehand, as do its trends."], "members": [{"member": "e⁻ + WI2 → WI⁺ + I + 2 e⁻", "note": "The spin–orbit shift, which is only rough for a transition metal's ions, is 0.42 eV for this value.", "ωB97M-V": 10.75, "PBE0-D3(BJ)": 10.82, "r²SCAN-D4": 10.84, "B2GP-PLYP-D3(BJ)": 10.84, "CCSD(T)": 10.69}, {"member": "e⁻ + WOI2 → WOI⁺ + I + 2 e⁻", "ωB97M-V": 11.52, "PBE0-D3(BJ)": 11.57, "r²SCAN-D4": 11.54, "B2GP-PLYP-D3(BJ)": 11.58, "CCSD(T)": 11.44}, {"member": "e⁻ + WO2I2 → WO2I⁺ + I + 2 e⁻", "ωB97M-V": 12.29, "PBE0-D3(BJ)": 12.36, "r²SCAN-D4": 12.36, "B2GP-PLYP-D3(BJ)": 12.36, "CCSD(T)": 12.21}], "agreement": {"margin": 0.05, "all methods": {"on_each_member's_sign": {"agree": 3, "disagree": 0}, "on_each_pair's_order": {"agree": 3, "disagree": 0}}, "PBE0-D3(BJ) against ωB97M-V": {"on_each_member's_sign": {"agree": 3, "disagree": 0}, "on_each_pair's_order": {"agree": 3, "disagree": 0}, "mean_difference": 0.0633, "mean_absolute_difference_as_percent_of_the_mean_size": 0.5, "mean_absolute_difference_in_changes_between_members_as_percent_of_their_mean_size": 1.3}, "r²SCAN-D4 against ωB97M-V": {"on_each_member's_sign": {"agree": 3, "disagree": 0}, "on_each_pair's_order": {"agree": 3, "disagree": 0}, "mean_difference": 0.06, "mean_absolute_difference_as_percent_of_the_mean_size": 0.5, "mean_absolute_difference_in_changes_between_members_as_percent_of_their_mean_size": 4.5}, "B2GP-PLYP-D3(BJ) against ωB97M-V": {"on_each_member's_sign": {"agree": 3, "disagree": 0}, "on_each_pair's_order": {"agree": 3, "disagree": 0}, "mean_difference": 0.0733, "mean_absolute_difference_as_percent_of_the_mean_size": 0.6, "mean_absolute_difference_in_changes_between_members_as_percent_of_their_mean_size": 1.9}, "CCSD(T) against ωB97M-V": {"on_each_member's_sign": {"agree": 3, "disagree": 0}, "on_each_pair's_order": {"agree": 3, "disagree": 0}, "mean_difference": -0.0733, "mean_absolute_difference_as_percent_of_the_mean_size": 0.6, "mean_absolute_difference_in_changes_between_members_as_percent_of_their_mean_size": 1.3}}}, {"quantity": "the threshold at 0 K of dissociative attachment, with the electron on what remains, in eV", "methods_and_checks": ["A threshold is the least energy that an electron has to bring for the parts at rest, with no barrier or resonance calculated, and a negative one means that the step gives out energy. Single points in PySCF, in a triple-zeta basis with diffuse functions (quadruple zeta for CCSD(T)), on ωB97X-D3(BJ) structures, with a shared spin–orbit shift and, unless the value is vertical, zero-point energy. A member may never have been made. Each ion has the lowest form that any start reached. Other isomers weren't searched for, and may lie lower. Thresholds of attachment aren't checked against measurements."], "members": [{"member": "e⁻ + WI2 → WI⁻ + I", "note": "The methods disagree on the spin of WI⁻: the septet is lower in PBE0-D3(BJ) and r²SCAN-D4, by up to 0.22 eV. The relaxed WI⁻ is taken as the quintet in every method. The spin–orbit shift, which is only rough for a transition metal's ions, is 0.46 eV for this value.", "ωB97M-V": 1.31, "PBE0-D3(BJ)": 1.73, "r²SCAN-D4": 1.8, "B2GP-PLYP-D3(BJ)": 1.71, "CCSD(T)": 1.37}, {"member": "e⁻ + WOI2 → WOI⁻ + I", "note": "The methods disagree on the spin of WOI⁻: the singlet is lower in r²SCAN-D4, by up to 0.04 eV. The relaxed WOI⁻ is taken as the triplet in every method.", "ωB97M-V": 1.26, "PBE0-D3(BJ)": 1.68, "r²SCAN-D4": 1.85, "B2GP-PLYP-D3(BJ)": 1.68, "CCSD(T)": 1.35}, {"member": "e⁻ + WO2I2 → WO2I⁻ + I", "note": "The spin–orbit shift, which is only rough for a transition metal's ions, is 0.31 eV for this value. In ωB97M-V, WO2I⁻ is a mixture of spins (⟨S²⟩ is 0.21, against 0.00 for a pure singlet), and no energy is corrected for that.", "ωB97M-V": 0.4, "PBE0-D3(BJ)": 0.81, "r²SCAN-D4": 0.9, "B2GP-PLYP-D3(BJ)": 1.12, "CCSD(T)": 0.57}], "agreement": {"margin": 0.05, "all methods": {"on_each_member's_sign": {"agree": 3, "disagree": 0}, "on_each_pair's_order": {"agree": 2, "disagree": 0, "too_close_to_tell": 1}}, "PBE0-D3(BJ) against ωB97M-V": {"on_each_member's_sign": {"agree": 3, "disagree": 0}, "on_each_pair's_order": {"agree": 2, "disagree": 0, "too_close_to_tell": 1}, "mean_difference": 0.417, "mean_absolute_difference_as_percent_of_the_mean_size": 42.1, "mean_absolute_difference_in_changes_between_members_as_percent_of_their_mean_size": 1.1}, "r²SCAN-D4 against ωB97M-V": {"on_each_member's_sign": {"agree": 3, "disagree": 0}, "on_each_pair's_order": {"agree": 2, "disagree": 0, "too_close_to_tell": 1}, "mean_difference": 0.527, "mean_absolute_difference_as_percent_of_the_mean_size": 53.2, "mean_absolute_difference_in_changes_between_members_as_percent_of_their_mean_size": 11.0}, "B2GP-PLYP-D3(BJ) against ωB97M-V": {"on_each_member's_sign": {"agree": 3, "disagree": 0}, "on_each_pair's_order": {"agree": 2, "disagree": 0, "too_close_to_tell": 1}, "mean_difference": 0.513, "mean_absolute_difference_as_percent_of_the_mean_size": 51.9, "mean_absolute_difference_in_changes_between_members_as_percent_of_their_mean_size": 35.2}, "CCSD(T) against ωB97M-V": {"on_each_member's_sign": {"agree": 3, "disagree": 0}, "on_each_pair's_order": {"agree": 2, "disagree": 0, "too_close_to_tell": 1}, "mean_difference": 0.107, "mean_absolute_difference_as_percent_of_the_mean_size": 10.8, "mean_absolute_difference_in_changes_between_members_as_percent_of_their_mean_size": 12.1}}}]}